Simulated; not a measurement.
{"formula": "ZnS", "space_group": "P6_3mc", "property": "point defect", "of": {"defect": "N on S's site"}, "method": {"name": "HSE06 supercell at one k-point, with the atoms relaxed from where r²SCAN left them after a search in PBEsol, and corrected for its size", "program": "VASP 6.6.1, with our DFT code for the band gap and the permittivities, and pydefect 0.10.1 for the correction", "known_error": "Only two deep acceptors' levels were checked, which were 0.06 and 0.13 eV deeper than measured; it binds localised holes less deeply than our study in r²SCAN, by up to 2 eV in the widest gaps; those tests had no relaxation in the hybrid."}, "notes": ["Charges from +3 to −1 were calculated, in a supercell of 48 atoms whose images lie 9.8 Å apart. There, at one mean-value k-point, away from Γ, VASP relaxed 25 defect structures with PBEsol, and then, with r²SCAN, the best at each charge that the defect held. A relaxation stops, often at its first step in the second functional, once it is predicted to gain under 4 meV more in the first or 8 meV in the second, and that gain is counted. One that runs out of steps may have up to 50 meV left. The size correction (after Kumagai and Oba) uses a static permittivity of 8.2 to 8.8 by axis.", "Only the nearest neighbours are listed, so longer bonds may be left out.", "The remaining notes are on the crystal's structure and ground state.", "The gap in r²SCAN is typically 20 to 30% too narrow, by our tests."], "caution": "Some of these results are doubtful; see the notes after them.", "structure": {"cell": {"a": 3.806, "c": 6.245}, "sites": [["Zn", "2b", "1/3", "2/3", 0], ["S", "2b", "1/3", "2/3", 0.3743]], "relaxed_in": "r²SCAN", "starting_structure": "a measured one from the Crystallography Open Database"}, "values": {"host_band_gap_eV": 3.44, "stable_charges": null, "transition_levels": [{"charges": "+2/+1", "above_valence_band_eV": null, "below_conduction_band_eV": null}, {"charges": "+1/0", "above_valence_band_eV": null, "below_conduction_band_eV": null}, {"charges": "0/-1", "above_valence_band_eV": null, "below_conduction_band_eV": null}]}, "ground_state": {"method": "r²SCAN", "program": "our DFT code", "energy_above_hull_meV_per_atom": 0, "magnetic_order": "none"}, "notes_on_the_results": {"notes": ["VASP then relaxed the perfect cell and six of the defect's structures in HSE06, on the same lattice. The perfect cell's atoms hardly moved. The valence-band top is the perfect cell's highest level, moved by r²SCAN's step from its k-point to the true top, and the gap of 3.4 eV is HSE06's by our DFT code.", "With r²SCAN, VASP also ran the states that are stable or nearly so in a larger supercell, of 96 atoms whose images lie 12.5 Å apart, but at a charge of 0, a carrier that was held in the first cell didn't stay localised there. So they all keep the first cell's energies, of which that state's is less sure than usual.", "As the Fermi level rises through the gap, the defect's charge seems to go from +2 to +1, then 0, then −1. (+2/+1) isn't settled, and came out 0.10 eV above the valence-band top and 3.34 eV below the conduction-band bottom. (+1/0) isn't settled: at a charge of 0, the study in r²SCAN, with self-interaction taken out, traps its hole, and the hybrid binds it less than that study does, and by under 0.6 eV if at all, starting from a structure from that study. The charge of +1 may not be stable at all, since the state at a charge of 0 may lie lower. (0/−1) isn't settled: at a charge of 0, the study in r²SCAN, with self-interaction taken out, traps its hole, and the hybrid binds it less than that study does, and by under 0.6 eV if at all, starting from a structure from that study. Whatever that state's energy, the charges +1 and −1 cross 0.25 eV above the valence-band top and 3.18 eV below the conduction-band bottom, so the acceptor level is at least that deep.", "Counting from the valence-band top, the study from r²SCAN's energies, in the same gap, has (0/−1) at 0.38 eV. That study's energy at a charge of 0 isn't plain r²SCAN's, whose self-interaction tends to spread a carrier. The trapped hole's energy is taken from its orbital, as calculated in the same structure without that carrier. Not all of that study's levels are settled.", "At a charge of −1, it has 4 Zn at 1.96 Å, where S had 4 Zn at 2.33 Å. At a charge of +1, it has 1 S at 1.81 Å and 3 Zn at 2.00 to 2.04 Å, where S had 4 Zn at 2.33 Å (of which 1 Zn is now 4.00 Å away), and lies 1.1 Å off the site, and one S atom has moved 1.0 Å towards the defect's site. At a charge of +2, with one unpaired electron and 81% of the atoms' spin on one N and one S, it has 1 S at 1.66 Å and 3 Zn at 2.12 to 2.19 Å, where S had 4 Zn at 2.33 Å (of which 1 Zn is now 4.12 Å away), and lies 1.2 Å off the site, and one S atom has moved 1.2 Å towards the defect's site.", "The defect's own relaxation in HSE06 gained 0.05 eV at +3, 0.03 eV at +2, 0.01 eV at +1 and 0.00 eV at −1. With self-interaction taken out, the study in r²SCAN traps a hole 0.38 eV from the valence-band top, at a charge of 0. Methods can differ by half an eV or more on such a carrier, even on one structure.", "That near the valence-band top, and at so high a charge, (+2/+1) may not lie in the gap at all, given the error of the correction for the cell's size.", "These further numbers aren't settled. A state at a charge of 0 isn't counted, since a carrier is bound less than in r²SCAN with its self-interaction taken out. If it is counted, then by HSE06's own states, at +3, +2, +1, 0 and −1, (+1/0) lies 0.24 eV above the valence-band top, and (0/−1) lies 0.27 eV above the valence-band top.", "No starting structure put a second hole into the first one's distortion, so a state with two may lie lower than any here, which would deepen its level or add one.", "HSE06 often makes so wide a gap too narrow, by a few tenths of an eV or, in the widest, by over 2 eV, so levels may lie further from one edge or both than is given, and one just inside the true gap may be missed.", "Another form of this crystal is 3 meV per atom lower, so this one may be unstable to a distortion that this supercell can't hold."]}, "run_times": {"this_property": ["Our DFT code, r²SCAN single point (4 atoms, 144 k-points): 4 s on 4 vCPUs (Intel Xeon 6975P-C).", "Our DFT code, HSE06 single point (4 atoms, 144 k-points): 5 s on 16 vCPUs (AMD EPYC).", "Our DFT code, r²SCAN single point with band energies (4 atoms, 320 k-points, bands at 4 k-points): 2 s on 4 vCPUs (AMD EPYC 9R45).", "Our DFT code, r²SCAN DFPT Γ-point phonons, permittivity and Born charges with their ground state (4 atoms, 245 k-points, further k-points of its own for the field's response): 39 s on 4 vCPUs (Intel Xeon Platinum 8488C).", "pydefect, finite-size charge corrections, 37 runs: 2 to 5 s each on 4 vCPUs, summing to 93 s.", "Its runs, timed or not, include those on the perfect crystal, and the semilocal search for the defect's structures."]}}